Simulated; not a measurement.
{"material": "monolayer phosphorene on Tl(0001)", "family": "contacts to monolayer semiconductors", "design": {"channel": "phosphorene", "contact": "Tl", "face": null}, "system": "monolayer phosphorene on Tl(0001)", "channel": "phosphorene", "contact": "Tl", "contact_structure": "hcp", "contact_face": "(0001)", "method": "One unstrained sheet on a slab of the contact, relaxed in r²SCAN+rVV10 by our DFT code, with 0.1 eV of Gaussian smearing, from a structure that the learned potential PET-MAD had chosen and relaxed. The Fermi level and the electrostatic potential are from r²SCAN+rVV10 single points in our DFT code. The work of separation is from r²SCAN+rVV10 single points on the whole and its two parts, in our DFT code. The free sheet's HSE06 band edges, from our DFT code, with corrections for spin–orbit coupling and the k-mesh from r²SCAN+rVV10 in VASP 6.6.1 (our patched build), are placed by the electrostatic potential at the sheet's innermost atoms. The values are the cells' weighted mean. The sheet can shift the work function even of this contact's underside, so that is taken from a single point on each bare slab, with the contact's atoms left in place, in r²SCAN+rVV10 in our DFT code. The change in the vacuum level is counted from that bare underside too, so it includes any change that the sheet makes by moving the contact's top atoms.", "check_against_measurements": {"summary": "Against published spectra of 18 monolayers on clean conductors (such as those of Bruix et al.), hole barriers were 0.20 eV off (root mean square, and 0.64 at worst), and the change from one channel to another 0.13 eV off, while three monolayer transistors' electron barriers (Xing et al. and Liu et al.) were 0.16 to 0.63 eV under the calculated ones. The change from one contact to another is much less sure: in those spectra it was 0.23 eV off, no better than predicting no change (0.20), and in devices, mostly of thicker flakes that were calculated as one sheet, it was 0.34 eV off against 0.42, a gain that rests on one laboratory's series, with only 5 of 14 large calculated changes measured at half their size or more. One more measured contact gave no result, as its relaxation didn't settle. A later comparison, with one spectrum each of MoSSe, WSSe, PtTe₂, phosphorene, arsenene and PbI₂ (such as that of Sakano et al.), was worse: their hole barriers were 0.38 eV off (0.73 for phosphorene), and a change of channel 0.41 eV, against 0.73 for predicting none. Beyond those, only the dichalcogenides of Mo and W, PtSe₂, InSe and GaSe were compared. The other properties, the metallic compounds and most of the other contacts weren't.", "properties": {"electron barrier": {"bar": "missed, with an error of 0.23 eV in a change of contact in spectra, against 0.20 for predicting no change, though it met the bar in devices and, over all the spectra, for a change of channel", "least_change_taken_as_resolved": "0.45 eV"}, "hole barrier": {"bar": "missed, with an error of 0.23 eV in a change of contact in spectra, against 0.20 for predicting no change, though it met the bar in devices and, over all the spectra, for a change of channel", "least_change_taken_as_resolved": "0.45 eV"}}, "failed": {"a barrier's change between two contacts, against spectra": "an error in a change of 0.23 eV, against a bar of 0.40 and 0.20 for predicting no change, though it beat that against devices"}}, "limits": "This is an ideal, clean and static contact to an undoped sheet, unlike a metal that is evaporated straight onto one. The free sheet's edges are moved rigidly, which leaves out the contact's screening of the gap and the mixing of their states. Barriers read from transistors can be far lower. Only pure Fe, Co and Ni have spin, and no charge density wave is looked for, though a contact's free top layer can relax into one. A thin slab's work function and the change in its vacuum level swing with its thickness, and the sheet can settle differently on each slab. Here the two slabs' changes are 0.02 eV apart (0.6% of the work function).", "definitions": "The electron barrier is the sheet's conduction edge less the Fermi level, and the hole barrier the Fermi level less its valence edge. The spacing is between the two facing planes of atoms. The work of separation parts the two without letting either relax.", "free_sheet": {"structure": "black phosphorus", "lattice_A": [3.287, 4.587], "ionisation_energy_eV": 5.432, "electron_affinity_eV": 3.915}, "values": {"electron_barrier_eV": 0.29, "hole_barrier_eV": 1.227, "work_function_of_slab_underside_eV": 3.552, "vacuum_level_change_on_adding_sheet_eV": 0.791, "rigid_work_of_separation_J_per_m2": 0.539, "spacing_between_outer_planes_A": 3.113}, "cells": [{"contact_thickness": "4 planes", "contact_strains": [0.0223, -0.0116], "area_A2": 150.74, "weight": 0.5, "values": {"electron_barrier_eV": 0.278, "hole_barrier_eV": 1.239, "work_function_of_slab_underside_eV": 3.516, "vacuum_level_change_on_adding_sheet_eV": 0.802, "rigid_work_of_separation_J_per_m2": 0.516, "spacing_between_outer_planes_A": 3.136}, "largest_force_eV_per_A": 0.017, "structure_from_learned_potential": {"cell_A": [[0.0, 9.173, 0.0], [-16.433, 0.0, 0.0], [0.0, 0.0, 27.573]], "symbols": ["P", "P", "P", "P", "P", "P", "P", "P", "P", "P", "P", "P", "P", "P", "P", "P", "P", "P", "P", "P", "P", "P", "P", "P", "P", "P", "P", "P", "P", "P", "P", "P", "P", "P", "P", "P", "P", "P", "P", "P", "Tl", "Tl", "Tl", "Tl", "Tl", "Tl", "Tl", "Tl", "Tl", "Tl", "Tl", "Tl", "Tl", "Tl", "Tl", "Tl", "Tl", "Tl", "Tl", "Tl", "Tl", "Tl", "Tl", "Tl", "Tl", "Tl", "Tl", "Tl", "Tl", "Tl", "Tl", "Tl", "Tl", "Tl", "Tl", "Tl", "Tl", "Tl", "Tl", "Tl", "Tl", "Tl", "Tl", "Tl", "Tl", "Tl", "Tl", "Tl", "Tl", "Tl", "Tl", "Tl", "Tl", "Tl", "Tl", "Tl"], "positions_A": [[-19.489, 6.18, 20.547], [-17.846, 7.632, 20.542], [-17.85, 8.456, 18.434], [-19.488, 9.946, 18.437], [-19.492, 10.771, 20.556], [-17.843, 12.214, 20.55], [-17.849, 13.038, 18.434], [-19.488, 14.527, 18.437], [-16.201, 6.177, 20.554], [-14.558, 7.628, 20.543], [-14.559, 8.448, 18.432], [-16.201, 9.934, 18.423], [-16.205, 10.76, 20.548], [-14.559, 12.209, 20.56], [-14.553, 13.036, 18.453], [-16.198, 14.515, 18.448], [-12.913, 6.176, 20.553], [-11.271, 7.631, 20.545], [-11.279, 8.453, 18.432], [-12.921, 9.934, 18.433], [-12.917, 10.757, 20.558], [-11.276, 12.214, 20.567], [-11.26, 13.045, 18.462], [-12.908, 14.52, 18.44], [-9.628, 6.18, 20.55], [-7.986, 7.635, 20.543], [-7.995, 8.466, 18.433], [-9.645, 9.941, 18.464], [-9.625, 10.769, 20.573], [-7.985, 12.226, 20.553], [-7.983, 13.048, 18.431], [-9.624, 14.53, 18.435], [-6.342, 6.182, 20.543], [-4.7, 7.635, 20.544], [-4.707, 8.47, 18.441], [-6.351, 9.951, 18.456], [-6.341, 10.776, 20.566], [-4.697, 12.225, 20.54], [-4.703, 13.048, 18.417], [-6.345, 14.533, 18.431], [-2.23, 6.908, 15.618], [-1.108, 3.645, 15.349], [0.109, 0.48, 15.312], [-5.684, 7.379, 15.586], [-4.597, 4.142, 15.294], [-3.384, 0.981, 15.351], [-9.181, 8.093, 15.418], [-8.166, 4.798, 15.282], [-6.892, 1.568, 15.472], [-12.769, 8.933, 15.308], [-11.734, 5.646, 15.402], [-10.482, 2.291, 15.728], [-15.218, 6.418, 15.589], [-14.041, 3.042, 15.473], [-2.739, 4.586, 12.506], [-1.565, 1.31, 12.506], [-0.391, 7.207, 12.506], [-6.26, 5.242, 12.506], [-5.086, 1.966, 12.506], [-3.913, 7.863, 12.506], [-9.782, 5.897, 12.506], [-8.608, 2.621, 12.506], [-7.434, 8.518, 12.506], [-13.303, 6.552, 12.506], [-12.129, 3.276, 12.506], [-10.956, 0.0, 12.506], [-15.651, 3.931, 12.506], [-14.477, 0.655, 12.506], [-2.348, 6.552, 9.788], [-1.174, 3.276, 9.788], [0.0, 0.0, 9.788], [-5.869, 7.207, 9.788], [-4.695, 3.931, 9.788], [-3.521, 0.655, 9.788], [-9.39, 7.863, 9.788], [-8.217, 4.586, 9.788], [-7.043, 1.31, 9.788], [-12.912, 8.518, 9.788], [-11.738, 5.242, 9.788], [-10.564, 1.966, 9.788], [-15.259, 5.897, 9.788], [-14.086, 2.621, 9.788], [-2.739, 4.586, 7.0], [-1.565, 1.31, 7.0], [-0.391, 7.207, 7.0], [-6.26, 5.242, 7.0], [-5.086, 1.966, 7.0], [-3.913, 7.863, 7.0], [-9.782, 5.897, 7.0], [-8.608, 2.621, 7.0], [-7.434, 8.518, 7.0], [-13.303, 6.552, 7.0], [-12.129, 3.276, 7.0], [-10.956, 0.0, 7.0], [-15.651, 3.931, 7.0], [-14.477, 0.655, 7.0]]}, "structure_after_dft": {"cell_A": [[0.0, 9.173, 0.0], [-16.433, 0.0, 0.0], [0.0, 0.0, 27.573]], "symbols": ["P", "P", "P", "P", "P", "P", "P", "P", "P", "P", "P", "P", "P", "P", "P", "P", "P", "P", "P", "P", "P", "P", "P", "P", "P", "P", "P", "P", "P", "P", "P", "P", "P", "P", "P", "P", "P", "P", "P", "P", "Tl", "Tl", "Tl", "Tl", "Tl", "Tl", "Tl", "Tl", "Tl", "Tl", "Tl", "Tl", "Tl", "Tl", "Tl", "Tl", "Tl", "Tl", "Tl", "Tl", "Tl", "Tl", "Tl", "Tl", "Tl", "Tl", "Tl", "Tl", "Tl", "Tl", "Tl", "Tl", "Tl", "Tl", "Tl", "Tl", "Tl", "Tl", "Tl", "Tl", "Tl", "Tl", "Tl", "Tl", "Tl", "Tl", "Tl", "Tl", "Tl", "Tl", "Tl", "Tl", "Tl", "Tl", "Tl", "Tl"], "positions_A": [[-19.485, 6.166, 20.508], [-17.842, 7.638, 20.506], [-17.844, 8.458, 18.384], [-19.485, 9.945, 18.4], [-19.482, 10.748, 20.54], [-17.84, 12.216, 20.535], [-17.84, 13.028, 18.404], [-19.486, 14.504, 18.393], [-16.198, 6.174, 20.511], [-14.552, 7.64, 20.5], [-14.558, 8.454, 18.374], [-16.201, 9.941, 18.391], [-16.194, 10.751, 20.527], [-14.553, 12.22, 20.51], [-14.554, 13.038, 18.387], [-16.202, 14.514, 18.391], [-12.912, 6.172, 20.505], [-11.266, 7.634, 20.497], [-11.27, 8.453, 18.369], [-12.914, 9.938, 18.374], [-12.909, 10.751, 20.504], [-11.269, 12.219, 20.503], [-11.267, 13.032, 18.375], [-12.91, 14.52, 18.378], [-9.628, 6.163, 20.497], [-7.982, 7.627, 20.5], [-7.978, 8.456, 18.38], [-9.624, 9.936, 18.375], [-9.626, 10.748, 20.502], [-7.984, 12.214, 20.527], [-7.978, 13.026, 18.393], [-9.622, 14.514, 18.375], [-6.339, 6.16, 20.5], [-4.696, 7.63, 20.505], [-4.692, 8.461, 18.386], [-6.336, 9.941, 18.399], [-6.339, 10.747, 20.532], [-4.695, 12.213, 20.544], [-4.693, 13.022, 18.406], [-6.334, 14.507, 18.383], [-2.256, 6.587, 15.309], [-1.095, 3.295, 15.238], [0.126, 0.063, 15.209], [-5.727, 7.18, 15.314], [-4.592, 3.891, 15.222], [-3.381, 0.71, 15.218], [-9.235, 7.826, 15.264], [-8.1, 4.559, 15.21], [-6.894, 1.33, 15.253], [-12.773, 8.512, 15.224], [-11.656, 5.279, 15.217], [-10.439, 1.984, 15.273], [-15.196, 5.963, 15.258], [-13.994, 2.65, 15.282], [-2.739, 4.586, 12.506], [-1.565, 1.31, 12.506], [-0.391, 7.207, 12.506], [-6.26, 5.242, 12.506], [-5.086, 1.966, 12.506], [-3.913, 7.863, 12.506], [-9.782, 5.897, 12.506], [-8.608, 2.621, 12.506], [-7.434, 8.518, 12.506], [-13.303, 6.552, 12.506], [-12.129, 3.276, 12.506], [-10.956, 0.0, 12.506], [-15.651, 3.931, 12.506], [-14.477, 0.655, 12.506], [-2.348, 6.552, 9.911], [-1.174, 3.276, 9.911], [0.0, 0.0, 9.911], [-5.869, 7.207, 9.911], [-4.695, 3.931, 9.911], [-3.521, 0.655, 9.911], [-9.39, 7.863, 9.911], [-8.217, 4.586, 9.911], [-7.043, 1.31, 9.911], [-12.912, 8.518, 9.911], [-11.738, 5.242, 9.911], [-10.564, 1.966, 9.911], [-15.259, 5.897, 9.911], [-14.086, 2.621, 9.911], [-2.739, 4.586, 7.204], [-1.565, 1.31, 7.204], [-0.391, 7.207, 7.204], [-6.26, 5.242, 7.204], [-5.086, 1.966, 7.204], [-3.913, 7.863, 7.204], [-9.782, 5.897, 7.204], [-8.608, 2.621, 7.204], [-7.434, 8.518, 7.204], [-13.303, 6.552, 7.204], [-12.129, 3.276, 7.204], [-10.956, 0.0, 7.204], [-15.651, 3.931, 7.204], [-14.477, 0.655, 7.204]]}}, {"contact_thickness": "5 planes", "contact_strains": [0.0223, -0.0116], "area_A2": 150.74, "weight": 0.5, "values": {"electron_barrier_eV": 0.302, "hole_barrier_eV": 1.215, "work_function_of_slab_underside_eV": 3.589, "vacuum_level_change_on_adding_sheet_eV": 0.78, "rigid_work_of_separation_J_per_m2": 0.563, "spacing_between_outer_planes_A": 3.089}, "largest_force_eV_per_A": 0.02, "structure_from_learned_potential": {"cell_A": [[0.0, 9.173, 0.0], [-16.433, 0.0, 0.0], [0.0, 0.0, 30.36]], "symbols": ["P", "P", "P", "P", "P", "P", "P", "P", "P", "P", "P", "P", "P", "P", "P", "P", "P", "P", "P", "P", "P", "P", "P", "P", "P", "P", "P", "P", "P", "P", "P", "P", "P", "P", "P", "P", "P", "P", "P", "P", "Tl", "Tl", "Tl", "Tl", "Tl", "Tl", "Tl", "Tl", "Tl", "Tl", "Tl", "Tl", "Tl", "Tl", "Tl", "Tl", "Tl", "Tl", "Tl", "Tl", "Tl", "Tl", "Tl", "Tl", "Tl", "Tl", "Tl", "Tl", "Tl", "Tl", "Tl", "Tl", "Tl", "Tl", "Tl", "Tl", "Tl", "Tl", "Tl", "Tl", "Tl", "Tl", "Tl", "Tl", "Tl", "Tl", "Tl", "Tl", "Tl", "Tl", "Tl", "Tl", "Tl", "Tl", "Tl", "Tl", "Tl", "Tl", "Tl", "Tl", "Tl", "Tl", "Tl", "Tl", "Tl", "Tl", "Tl", "Tl", "Tl", "Tl"], "positions_A": [[-19.487, 6.218, 23.329], [-17.843, 7.669, 23.324], [-17.847, 8.491, 21.215], [-19.487, 9.981, 21.218], [-19.489, 10.808, 23.339], [-17.843, 12.253, 23.328], [-17.847, 13.078, 21.21], [-19.486, 14.569, 21.216], [-16.202, 6.211, 23.339], [-14.557, 7.661, 23.336], [-14.555, 8.482, 21.226], [-16.196, 9.968, 21.207], [-16.204, 10.802, 23.332], [-14.558, 12.248, 23.341], [-14.549, 13.074, 21.232], [-16.194, 14.554, 21.229], [-12.911, 6.211, 23.344], [-11.27, 7.668, 23.336], [-11.277, 8.488, 21.222], [-12.919, 9.969, 21.224], [-12.916, 10.796, 23.349], [-11.274, 12.249, 23.358], [-11.256, 13.078, 21.252], [-12.902, 14.557, 21.229], [-9.625, 6.218, 23.345], [-7.984, 7.674, 23.329], [-7.997, 8.501, 21.215], [-9.645, 9.978, 21.246], [-9.624, 10.802, 23.36], [-7.982, 12.257, 23.347], [-7.979, 13.085, 21.227], [-9.622, 14.565, 21.231], [-6.339, 6.223, 23.335], [-4.696, 7.675, 23.327], [-4.707, 8.504, 21.22], [-6.352, 9.985, 21.24], [-6.337, 10.808, 23.353], [-4.695, 12.259, 23.325], [-4.702, 13.09, 21.201], [-6.344, 14.575, 21.223], [-2.218, 6.978, 18.389], [-1.11, 3.713, 18.146], [0.128, 0.573, 18.122], [-5.667, 7.464, 18.357], [-4.601, 4.207, 18.098], [-3.369, 1.06, 18.162], [-9.166, 8.178, 18.208], [-8.152, 4.884, 18.105], [-6.886, 1.649, 18.289], [-12.775, 9.047, 18.111], [-11.723, 5.772, 18.24], [-10.471, 2.375, 18.498], [-15.211, 6.503, 18.395], [-14.035, 3.148, 18.264], [-2.739, 4.586, 15.293], [-1.565, 1.31, 15.293], [-0.391, 7.207, 15.293], [-6.26, 5.242, 15.293], [-5.086, 1.966, 15.293], [-3.913, 7.863, 15.293], [-9.782, 5.897, 15.293], [-8.608, 2.621, 15.293], [-7.434, 8.518, 15.293], [-13.303, 6.552, 15.293], [-12.129, 3.276, 15.293], [-10.956, 0.0, 15.293], [-15.651, 3.931, 15.293], [-14.477, 0.655, 15.293], [-2.348, 6.552, 12.534], [-1.174, 3.276, 12.534], [0.0, 0.0, 12.534], [-5.869, 7.207, 12.534], [-4.695, 3.931, 12.534], [-3.521, 0.655, 12.534], [-9.39, 7.863, 12.534], [-8.217, 4.586, 12.534], [-7.043, 1.31, 12.534], [-12.912, 8.518, 12.534], [-11.738, 5.242, 12.534], [-10.564, 1.966, 12.534], [-15.259, 5.897, 12.534], [-14.086, 2.621, 12.534], [-2.739, 4.586, 9.8], [-1.565, 1.31, 9.8], [-0.391, 7.207, 9.8], [-6.26, 5.242, 9.8], [-5.086, 1.966, 9.8], [-3.913, 7.863, 9.8], [-9.782, 5.897, 9.8], [-8.608, 2.621, 9.8], [-7.434, 8.518, 9.8], [-13.303, 6.552, 9.8], [-12.129, 3.276, 9.8], [-10.956, 0.0, 9.8], [-15.651, 3.931, 9.8], [-14.477, 0.655, 9.8], [-2.348, 6.552, 7.0], [-1.174, 3.276, 7.0], [0.0, 0.0, 7.0], [-5.869, 7.207, 7.0], [-4.695, 3.931, 7.0], [-3.521, 0.655, 7.0], [-9.39, 7.863, 7.0], [-8.217, 4.586, 7.0], [-7.043, 1.31, 7.0], [-12.912, 8.518, 7.0], [-11.738, 5.242, 7.0], [-10.564, 1.966, 7.0], [-15.259, 5.897, 7.0], [-14.086, 2.621, 7.0]]}, "structure_after_dft": {"cell_A": [[0.0, 9.173, 0.0], [-16.433, 0.0, 0.0], [0.0, 0.0, 30.36]], "symbols": ["P", "P", "P", "P", "P", "P", "P", "P", "P", "P", "P", "P", "P", "P", "P", "P", "P", "P", "P", "P", "P", "P", "P", "P", "P", "P", "P", "P", "P", "P", "P", "P", "P", "P", "P", "P", "P", "P", "P", "P", "Tl", "Tl", "Tl", "Tl", "Tl", "Tl", "Tl", "Tl", "Tl", "Tl", "Tl", "Tl", "Tl", "Tl", "Tl", "Tl", "Tl", "Tl", "Tl", "Tl", "Tl", "Tl", "Tl", "Tl", "Tl", "Tl", "Tl", "Tl", "Tl", "Tl", "Tl", "Tl", "Tl", "Tl", "Tl", "Tl", "Tl", "Tl", "Tl", "Tl", "Tl", "Tl", "Tl", "Tl", "Tl", "Tl", "Tl", "Tl", "Tl", "Tl", "Tl", "Tl", "Tl", "Tl", "Tl", "Tl", "Tl", "Tl", "Tl", "Tl", "Tl", "Tl", "Tl", "Tl", "Tl", "Tl", "Tl", "Tl", "Tl", "Tl"], "positions_A": [[-19.491, 6.194, 23.237], [-17.849, 7.664, 23.237], [-17.848, 8.481, 21.108], [-19.488, 9.971, 21.119], [-19.487, 10.779, 23.265], [-17.844, 12.244, 23.262], [-17.844, 13.057, 21.124], [-19.49, 14.536, 21.115], [-16.204, 6.2, 23.243], [-14.559, 7.664, 23.238], [-14.562, 8.478, 21.107], [-16.204, 9.966, 21.117], [-16.199, 10.78, 23.26], [-14.558, 12.246, 23.245], [-14.558, 13.062, 21.115], [-16.203, 14.543, 21.116], [-12.918, 6.198, 23.243], [-11.272, 7.659, 23.234], [-11.276, 8.479, 21.103], [-12.919, 9.966, 21.107], [-12.913, 10.779, 23.242], [-11.272, 12.245, 23.242], [-11.271, 13.057, 21.11], [-12.913, 14.546, 21.113], [-9.632, 6.19, 23.232], [-7.987, 7.654, 23.231], [-7.985, 8.483, 21.104], [-9.631, 9.965, 21.109], [-9.628, 10.777, 23.242], [-7.986, 12.242, 23.259], [-7.985, 13.055, 21.117], [-9.628, 14.544, 21.104], [-6.345, 6.189, 23.229], [-4.702, 7.658, 23.234], [-4.699, 8.488, 21.11], [-6.342, 9.97, 21.12], [-6.342, 10.778, 23.259], [-4.698, 12.242, 23.27], [-4.699, 13.053, 21.125], [-6.342, 14.539, 21.106], [-2.328, 6.588, 18.084], [-1.173, 3.312, 18.006], [0.047, 0.086, 17.988], [-5.802, 7.164, 18.118], [-4.669, 3.889, 17.991], [-3.441, 0.707, 17.988], [-9.317, 7.829, 18.044], [-8.18, 4.532, 17.979], [-6.945, 1.307, 18.009], [-12.878, 8.542, 17.994], [-11.728, 5.279, 17.998], [-10.5, 1.968, 18.059], [-15.274, 5.958, 18.022], [-14.069, 2.676, 18.05], [-2.739, 4.586, 15.25], [-1.565, 1.31, 15.25], [-0.391, 7.207, 15.25], [-6.26, 5.242, 15.25], [-5.086, 1.966, 15.25], [-3.913, 7.863, 15.25], [-9.782, 5.897, 15.25], [-8.608, 2.621, 15.25], [-7.434, 8.518, 15.25], [-13.303, 6.552, 15.25], [-12.129, 3.276, 15.25], [-10.956, 0.0, 15.25], [-15.651, 3.931, 15.25], [-14.477, 0.655, 15.25], [-2.348, 6.552, 12.614], [-1.174, 3.276, 12.614], [0.0, 0.0, 12.614], [-5.869, 7.207, 12.614], [-4.695, 3.931, 12.614], [-3.521, 0.655, 12.614], [-9.39, 7.863, 12.614], [-8.217, 4.586, 12.614], [-7.043, 1.31, 12.614], [-12.912, 8.518, 12.614], [-11.738, 5.242, 12.614], [-10.564, 1.966, 12.614], [-15.259, 5.897, 12.614], [-14.086, 2.621, 12.614], [-2.739, 4.586, 10.001], [-1.565, 1.31, 10.001], [-0.391, 7.207, 10.001], [-6.26, 5.242, 10.001], [-5.086, 1.966, 10.001], [-3.913, 7.863, 10.001], [-9.782, 5.897, 10.001], [-8.608, 2.621, 10.001], [-7.434, 8.518, 10.001], [-13.303, 6.552, 10.001], [-12.129, 3.276, 10.001], [-10.956, 0.0, 10.001], [-15.651, 3.931, 10.001], [-14.477, 0.655, 10.001], [-2.348, 6.552, 7.278], [-1.174, 3.276, 7.278], [0.0, 0.0, 7.278], [-5.869, 7.207, 7.278], [-4.695, 3.931, 7.278], [-3.521, 0.655, 7.278], [-9.39, 7.863, 7.278], [-8.217, 4.586, 7.278], [-7.043, 1.31, 7.278], [-12.912, 8.518, 7.278], [-11.738, 5.242, 7.278], [-10.564, 1.966, 7.278], [-15.259, 5.897, 7.278], [-14.086, 2.621, 7.278]]}}], "notes_on_the_results": {"notes": ["in the slab's own method the sheet's conduction edge lies at +0.03 eV from the Fermi level, so with 0.1 eV of smearing electrons enter that band and hold the Fermi level there; the electron barrier uses HSE06's edge with its spin–orbit shift, which lies at +0.26 eV from that one"]}, "run_times": ["starting structure from the learned potential PET-MAD, 2 runs (96 to 110 atoms): 31 to 34 s each on 16 vCPUs (Intel Xeon).", "r²SCAN+rVV10 relaxation in our DFT code, 2 runs (96 to 110 atoms): 696 to 1,538 s each on 60 vCPUs (AMD EPYC, Intel Xeon).", "r²SCAN+rVV10 single point in our DFT code, 2 runs (96 to 110 atoms): 76 to 199 s each on 60 vCPUs (AMD EPYC, Intel Xeon).", "r²SCAN+rVV10 single points on the whole and its two parts in our DFT code (96 atoms): 94 s on 60 vCPUs (AMD EPYC).", "r²SCAN+rVV10 single points on the whole and its two parts in our DFT code (110 atoms): 194 s on 60 vCPUs (AMD EPYC).", "single point in r²SCAN+rVV10, in our DFT code, 2 runs (56 to 70 atoms): 76 to 132 s each on 16 vCPUs (AMD EPYC, Intel Xeon)."]}